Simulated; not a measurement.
{"formula": "Ti11Ni4Ga9", "space_group": "Cmmm", "property": "electric field gradients and quadrupole couplings", "method": {"name": "r²SCAN", "program": "our DFT code", "known_error": "In our tests on 74 crystals, none a known magnet or with a U, 83 quadrupole couplings lay typically 10% from the measured ones, but small ones can be far off, and in four salts with nearly degenerate d orbitals Fe's Mössbauer splittings were mostly 1.6 to 3 times too large."}, "notes": ["The gradients are for atoms at rest. Vzz is the tensor's principal value of largest size. A coupling is the size of eQVzz/h, for the isotope's tabulated quadrupole moment Q (Stone, IAEA, INDC(NDS)-0833, 2021). A site's number counts its element's sites in the structure's order.", "The gradient at Ni is less sure than the known error says. In our repeats of gradients over 0.3 × 10²¹ V/m² that passed our other checks, our DFT code's and VASP's sizes differed by over a quarter at 17 of 48 sites of Ni and 12 of 44 of Ir, against 4% of all others.", "The gradients are those of the magnetic state, whose order, uneven filling of the orbitals or slight distortion can give a site a gradient or an asymmetry that the structure's symmetry forbids. Where it makes a site's atoms differ, the largest is given. An NQR line leaves out the hyperfine field of that order, which would split it.", "The remaining notes are on the crystal's structure and ground state.", "r²SCAN can give a metal moments that are too large, or that the real one lacks, and can choose the wrong order."], "caution": "Some of these results are doubtful; see the notes after them.", "structure": {"cell": {"a": 12.546, "b": 18.951, "c": 2.99}, "sites": [["Ti", "2a", 0, 0, 0], ["Ti", "4g", 0.3112, 0, 0], ["Ti", "4i", 0, 0.1573, 0], ["Ti", "4i", 0, 0.3763, 0], ["Ti", "8p", 0.2311, 0.1787, 0], ["Ni", "8q", 0.1542, 0.3991, 0.5], ["Ga", "2c", 0.5, 0, 0.5], ["Ga", "8q", 0.103, 0.2672, 0.5], ["Ga", "8q", 0.1467, 0.0719, 0.5]], "relaxed_in": "r²SCAN", "starting_structure": "a calculated one from the Alexandria database"}, "values": {"sites": {"Ti1": {"Vzz_1e21_V_per_m2": 2.94, "asymmetry": 0.61, "isotope": "49Ti", "quadrupole_coupling_size_MHz": 17.6, "highest_NQR_line_MHz": 3.62}, "Ti2": {"Vzz_1e21_V_per_m2": 5.06, "asymmetry": 0.01, "isotope": "49Ti", "quadrupole_coupling_size_MHz": 30.2, "highest_NQR_line_MHz": 6.48}, "Ti3": {"Vzz_1e21_V_per_m2": -1.6, "asymmetry": 0.6, "isotope": "49Ti", "quadrupole_coupling_size_MHz": 9.56, "highest_NQR_line_MHz": 1.97}, "Ti4": {"Vzz_1e21_V_per_m2": 4.73, "asymmetry": 0.11, "isotope": "49Ti", "quadrupole_coupling_size_MHz": 28.3, "highest_NQR_line_MHz": 6.05}, "Ti5": {"Vzz_1e21_V_per_m2": -1.37, "asymmetry": 0.97, "isotope": "49Ti", "quadrupole_coupling_size_MHz": 8.17, "highest_NQR_line_MHz": 1.57}, "Ni": {"Vzz_1e21_V_per_m2": 2.39, "asymmetry": 0.88, "isotope": "61Ni", "quadrupole_coupling_size_MHz": 9.38, "highest_NQR_line_MHz": 5.26}, "Ga1": {"Vzz_1e21_V_per_m2": 4.43, "asymmetry": 0.13, "Vzz_axis": "along c (towards a neighbouring Ga)", "isotope": "69Ga", "quadrupole_coupling_size_MHz": 18.3, "highest_NQR_line_MHz": 9.19}, "Ga2": {"Vzz_1e21_V_per_m2": 5.71, "asymmetry": 0.31, "Vzz_axis": "along c", "isotope": "69Ga", "quadrupole_coupling_size_MHz": 23.6, "highest_NQR_line_MHz": 12.0}, "Ga3": {"Vzz_1e21_V_per_m2": -5.6, "asymmetry": 0.61, "Vzz_axis": "towards a neighbouring Ni", "isotope": "69Ga", "quadrupole_coupling_size_MHz": 23.1, "highest_NQR_line_MHz": 12.3}}}, "ground_state": {"method": "r²SCAN", "program": "our DFT code", "energy_above_hull_meV_per_atom": 32, "magnetic_order": "ferromagnetic", "kind_of_order_is_decided_in_this_method": false}, "notes_on_the_results": {"notes": ["By Löwdin's projections, Ga1's p orbital along the axis of Vzz holds 0.78 electrons, and the two across it 0.99 each on average; Ga2's p orbital along the axis of Vzz holds 0.78 electrons, and the two across it 0.93 each on average; Ga3's p orbital along the axis of Vzz holds 0.97 electrons, and the two across it 0.82 each on average. These counts move charge from anions to cations, so they compare only between sites with like neighbours, and to about 0.03 electron. In our tests such counts followed large changes of a gradient, but not always those of about 10%.", "At Ti1, Ti2, Ti3, Ti4, Ti5 and Ni, a coarser mesh of k-points may change the gradient by up to a quarter, or by 0.04 × 10²¹ V/m² where it is small.", "Where the asymmetry is near 1, Vzz's sign and axis say little.", "The remaining notes are on the crystal's structure and ground state.", "The magnetic order is undecided, since the lowest states are too close to rank with confidence."]}, "run_times": {"this_property": ["Our DFT code, r²SCAN single point with electric field gradients, 2 runs (24 atoms, spin-polarised): 61 s (240 k-points) and 96 s (550 k-points) on 16 vCPUs (AMD EPYC).", "Our DFT code, r²SCAN single point (24 atoms, 240 k-points, spin-polarised): 3.2 min on 16 vCPUs (Intel Xeon).", "Together these used 93 vCPU-minutes."]}}